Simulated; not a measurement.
{"formula": "NaNpTiO5", "space_group": "C2/c", "property": "relaxed structure and formation energy", "method": {"name": "r²SCAN", "program": "dft", "known_error": "On compounds of Pa to Cm in our tests, with or without rVV10, it missed over 50 measured formation enthalpies by 0.07 to 0.08 eV per atom and 147 volumes by 2.2% on average."}, "notes": ["A learned potential took the relaxation's first steps, and DFT finished it. No distortion of lower symmetry was looked for, except any that an order of spins or orbitals brings, so the crystal may be unstable against one.", "The values with spin–orbit coupling rest on a further run, with no atom moved and the spins started along c. All the others leave it out. With Pa to Cm we haven't tested the coupling's effect on the formation energy against measurement, and it can differ much between functionals and between programs.", "The hull is built from a list of measured and predicted phases of these elements, in the same method. Most of those were relaxed by a learned potential and then loosely by DFT, which in a few left the potential's cell as it was.", "In our tests the cohesive energies of 22 transition metals missed by 0.4 eV per atom on average, and a compound carries its elements' errors in proportion.", "In our tests the cohesive energies of Th to Cm missed by up to 1 eV per atom.", "A label such as O1 counts that element's sites, in the structure's order.", "The formation energy is relative to bcc Na, α-Np, ω-Ti (lower in r²SCAN than its usual form) and O₂ molecules.", "Our list of phases has no other structure of this formula, so none was compared.", "A partly filled 5f shell has several states in r²SCAN, and a calculation can end in one that is up to 0.1 eV per atom above the lowest, with another gap and another ranking of the magnetic orders.", "The moments on neptunium are the spins alone, without the orbital moment, which opposes the spin and is usually as large or larger. The real moments on neptunium, and their order, may be quite different, or they may vanish.", "Neptunium has no stable isotope, so this crystal is radioactive.", "With spin–orbit coupling a gap in r²SCAN is usually too narrow, so it needn't be nearer the real one than the gap without.", "r²SCAN can choose the wrong magnetic order, or give one to a crystal that really has none."], "caution": "Some of these results are doubtful; see the notes after them.", "values": {"formation_energy_eV_per_atom": -3.037, "energy_above_hull_meV_per_atom": 79, "cohesive_energy_eV_per_atom": 6.08, "band_gap_eV": 0.79, "gap_is_direct": false, "least_direct_gap_eV": 0.82, "density_g_per_cm3": 5.07, "volume_Å3_per_atom": 15.89, "magnetic_order": "ferromagnetic", "kind_of_order_is_decided_in_this_method": false, "net_moment_μB_per_formula_unit": 2.0, "formation_energy_with_spin_orbit_eV_per_atom": -3.058, "band_gap_with_spin_orbit_eV": 0.6, "dimensions_of_bonding": 3, "is_polar": false, "nearest_neighbours_Å": {"Ti–O": 1.8, "Np–O": 2.08, "Na–O": 2.33}, "neighbours": {"Na": "7 O (5 at 2.33 to 2.69 and 2 at 3.18 Å) and 1 Ti at 3.11 Å", "Np": "6 O (2 at 2.08, 2 at 2.13 and 2 at 2.18 Å) [NpO₆ octahedron, angles 87 to 93°]", "Ti": "4 O (2 at 1.80 and 2 at 1.84 Å) [TiO₄ tetrahedron, angles 101 to 112°]", "O1": "2 Np at 2.08 Å (145° apart) and 1 Na at 2.33 Å", "O2": "1 Ti at 1.84 Å, 1 Np at 2.13 Å and 2 Na at 2.69 and 3.18 Å", "O3": "1 Ti at 1.80 Å, 1 Np at 2.18 Å and 1 Na at 2.41 Å"}, "shortest_distances_of_other_pairs_Å": {"Na–Np": 3.56, "Np–Ti": 3.67, "Np–Np": 3.98}, "lowest_mixture_of_other_formulas": [{"formula": "Na2Np2O7", "space_group": "C2/m", "share_of_atoms": 0.344, "formation_energy_eV_per_atom": -2.841, "structure_is_by_analogy": true}, {"formula": "Na2Ti6O13", "space_group": "C2/m", "share_of_atoms": 0.281, "formation_energy_eV_per_atom": -3.157, "structure_is_from": "the Materials Project"}, {"formula": "NpO2", "space_group": "Fm-3m", "share_of_atoms": 0.188, "formation_energy_eV_per_atom": -3.689, "structure_is_from": "the Materials Project"}, {"formula": "Na4Ti5O12", "space_group": "P-3", "share_of_atoms": 0.188, "formation_energy_eV_per_atom": -2.984, "structure_is_from": "the Materials Project"}], "energy_above_that_mixture_meV_per_atom": 79}, "structure": {"cell": {"a": 7.847, "b": 9.151, "c": 7.953, "beta": 117.07}, "sites": [["Na", "4e", 0, 0.3227, 0.25], ["Np", "4a", 0, 0, 0], ["Ti", "4e", 0, 0.6627, 0.25], ["O", "4e", 0, 0.0686, 0.25], ["O", "8f", 0.0506, 0.223, 0.5876], ["O", "8f", 0.1927, 0.4618, 0.8796]], "relaxed_in": "r²SCAN", "before_relaxation": {"source": "a calculated one from the Alexandria database", "space_group": "C2/c", "cell": {"a": 7.861, "b": 9.233, "c": 8.004, "beta": 116.93}, "sites": [["Na", "4e", 0, 0.3205, 0.25], ["Np", "4a", 0, 0, 0], ["Ti", "4e", 0, 0.662, 0.25], ["O", "4e", 0, 0.0668, 0.25], ["O", "8f", 0.0456, 0.225, 0.5847], ["O", "8f", 0.1963, 0.4641, 0.8748]]}}, "notes_on_the_results": {"notes": ["Through its 7 O, Na shares edges with 2 Na, 4 Np and 1 Ti, and corners with 4 Ti. Through its 6 O, Np shares edges with 4 Na, and corners with 2 Np (Np–O–Np 145°) and 4 Ti. Through its 4 O, Ti shares an edge with 1 Na, and corners with 4 Na and 4 Np.", "The magnetic order is undecided, since the lowest states are too close to rank with confidence.", "The gap depends on the order: in r²SCAN and on the same k-points, another state, with opposed spins and no net moment, has a gap that is 0.08 eV wider.", "The band gap is indirect, from a point near k = (0.25, 0, −0.42) to Γ. Both edges of the gap belong to the majority spin. The least direct gap within one spin lies at Γ. r²SCAN puts the filled 5f levels of neptunium too high and the empty ones too low, so the real gap may be much wider than r²SCAN's, as it was by 1.5 to 2 eV in our tests of three dioxides. Here k is in the reciprocal axes of the conventional cell."]}, "run_times": {"relaxation_and_ground_state": ["The learned potential PET-OMat, first guess at the structure, which DFT may not use (16 atoms): 11 s on 4 vCPUs (Intel Xeon).", "r²SCAN single point, 4 runs (16 atoms): from 10 s (48 k-points, light settings) to 59 s (4×4×4 k-mesh, spin-polarised, light settings) on 4 vCPUs (Intel Xeon), summing to 2.8 min.", "r²SCAN single point, 20 runs (spin-polarised): from 31 s (16 atoms, 36 k-points) to 14 min (32 atoms, 32 k-points, light settings) on 16 vCPUs, summing to 55 min.", "r²SCAN relaxation (16 atoms, 100 k-points, spin-polarised, 9 steps): 8.0 min on 16 vCPUs (Intel Xeon).", "r²SCAN single point with band energies, 3 runs (16 atoms, spin-polarised): from 34 s (48 k-points, bands at 19 k-points) to 83 s (144 k-points, bands at 179 k-points) on 16 vCPUs (Intel Xeon), summing to 3.1 min.", "r²SCAN+SOC single point with band energies, 2 runs (16 atoms, 48 k-points): 2.1 min (bands at 19 k-points) and 9.4 min (with a search for the band edges over many further k-points) on 16 vCPUs (Intel Xeon).", "Together these used 21 vCPU-hours."]}}